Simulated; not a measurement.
{"formula": "Ca3Al2N4", "space_group": "P2_1/c", "property": "surface energy and band edges", "of": {"face": "(0 0 1)", "termination": "N, with Ca at 0.15 Å beneath it as cut"}, "method": {"name": "r²SCAN on a slab, with HSE06 for the band edges that are marked so", "program": "dft", "known_error": "In our tests on ten faces, ionisation energies were on average 0.4 eV off in HSE06 and 0.8 in r²SCAN, and up to 1.1 and 1.7 too low (MgO), and seven faces' affinities 0.3 and 0.4 eV off on average, and up to 0.9 and 1.2; the surface energy is untested."}, "notes": ["The band edges are the crystal's own, and leave out the face's states in the gap.", "The cut breaks 14.5 Ca–N (2.50 to 2.60 Å) and 3.6 Al–N (1.82 Å) bonds per nm², for the two new faces together.", "The slab is bare and stoichiometric. A learned potential (PET-OMat) chose its cut and starting positions, from which r²SCAN relaxed it, with its middle held. A reconstruction may have been missed.", "The remaining notes are on the crystal's structure and ground state.", "The gap in r²SCAN is typically 20 to 30% too narrow, by our tests."], "structure": {"cell": {"a": 9.542, "b": 5.779, "c": 9.525, "beta": 111.7}, "sites": [["Ca", "4e", 0.0345, 0.1532, 0.1709], ["Ca", "4e", 0.3173, 0.6199, 0.8994], ["Ca", "4e", 0.4493, 0.0954, 0.8154], ["Al", "4e", 0.1192, 0.6107, 0.1086], ["Al", "4e", 0.2414, 0.1428, 0.9886], ["N", "4e", 0.1011, 0.1017, 0.4482], ["N", "4e", 0.1994, 0.011, 0.7981], ["N", "4e", 0.2032, 0.5983, 0.6056], ["N", "4e", 0.4384, 0.2383, 0.5632]], "relaxed_in": "r²SCAN", "starting_structure": "a measured one from the Crystallography Open Database", "slab": {"atoms": 108, "thickness_A": 26.5, "surface_cell": {"a": 5.78, "b": 9.54, "gamma": 90.0}}}, "values": {"surface_energy_J_per_m2": 1.5, "ionisation_energy_eV": 3.5, "electron_affinity_eV": 0.65, "ionisation_energy_hse06_eV": 3.87, "electron_affinity_hse06_eV": 0.44, "gap_at_face_eV": 1.35, "filled_surface_states_above_valence_top_eV": 0.47, "empty_surface_states_below_conduction_bottom_eV": 1.03, "tensile_surface_stress_averaged_over_directions_N_per_m": 0.7, "outer_atoms_move_out_from_slab_middle_A": {"N": -0.05}}, "ground_state": {"method": "r²SCAN", "program": "dft", "energy_above_hull_meV_per_atom": 0, "magnetic_order": "none"}, "run_times": {"this_property": ["The learned potential PET-OMat, first guess at the structure, which DFT may not use (36 atoms): 8 s on 4 vCPUs (AMD EPYC).", "The learned potential PET-OMat, screening and relaxations of candidate slabs, 4 runs: from 64 s (at most 128 atoms, 1 face) to 7.6 min (at most 200 atoms, 5 faces) on 16 vCPUs (AMD EPYC), summing to 17 min.", "r²SCAN relaxation in a fixed cell, 7 runs (cell with vacuum): from 33 s (72 atoms, 6 k-points, 5 steps) to 83 s (72 atoms, 6 k-points, 6 steps) on 16 vCPUs (Intel Xeon), summing to 6.0 min.", "r²SCAN single point, 13 runs: from 7 s (36 atoms, 36 k-points) to 88 s (108 atoms, 12 k-points, cell with vacuum) on 16 vCPUs (Intel Xeon), summing to 7.2 min.", "r²SCAN single point with band energies, 3 runs (108 atoms, cell with vacuum): from 98 s (12 k-points, bands at 18 k-points) to 2.8 min (9 k-points, bands at 14 k-points) on 16 vCPUs, summing to 6.4 min.", "r²SCAN single point with band energies, 2 runs (36 atoms, bands at 1 k-point): 25 s (24 k-points) and 29 s (18 k-points) on 4 vCPUs (Intel Xeon).", "HSE06 single point with band energies (36 atoms, 24 k-points, bands at 4 k-points): 36 s on 32 vCPUs (Intel Xeon).", "HSE06 single point, 3 runs (72 atoms, cell with vacuum): from 83 s to 3.0 min (both of those: 6 k-points) on 16 vCPUs, summing to 6.2 min.", "Together these used 12 vCPU-hours.", "These runs were for 4 cuts of its faces together."]}}